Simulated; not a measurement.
{"formula": "FeAlO3", "space_group": "Pnma", "property": "magnetocrystalline anisotropy and orbital moments", "method": {"name": "r²SCAN with spin–orbit coupling, in the projected form, by second variation, without the spins' canting", "program": "dft", "known_error": "On insulators with first-row d³ or high-spin d⁵ ions in our tests, it missed the measured anisotropy by up to 0.35 meV per magnetic atom. On eight of those in the DFT code, second variation missed by up to 0.13 meV, which was half of that crystal's measured value, and gave the wrong sign for one with a tiny anisotropy. r²SCAN has no unique form for spins that can tilt. On 60 random magnets with small cells, in the DFT code but with older PAW data and coarser k-meshes, the spin–orbit part in its multicollinear form, which we trust less, differed from the projected form's by a median of 21%, and had the other sign for 6."}, "notes": ["The anisotropy is for 0 K, and includes the dipolar energy. We haven't tested the orbital moments against measurements.", "An element's sites are numbered as they come in the structure.", "The remaining notes are on the crystal's structure and ground state.", "In our tests on oxides, the gap in r²SCAN with a U missed measured ones by 0.5 eV on average, and was about as often too wide as too narrow.", "r²SCAN+U can choose the wrong magnetic order, or give one to a crystal that really has none."], "caution": "Some of these results are doubtful; see the notes after them.", "values": {"anisotropy_constant_MJ_per_m3": 0.073, "anisotropy_energy_meV_per_magnetic_atom": 0.02, "easy_axis": "b", "hard_axis": "c", "direction_is_clear_of_the_known_error": false, "orbital_moments_μB": {"spins along b": {"Fe": 0.017}, "spins along a": {"Fe": 0.017}}}, "structure": {"cell": {"a": 5.071, "b": 7.271, "c": 4.814}, "sites": [["Fe", "4c", 0.0635, 0.25, 0.4754], ["Al", "4a", 0, 0, 0], ["O", "4c", 0.4379, 0.25, 0.639], ["O", "8d", 0.1942, 0.572, 0.6907]], "relaxed_in": "r²SCAN+U (U = 2.5 eV on Fe)", "starting_structure": "a calculated one from the Alexandria database"}, "ground_state": {"method": "r²SCAN+U", "program": "dft", "energy_above_hull_meV_per_atom": 74, "magnetic_order": "antiferromagnetic"}, "notes_on_the_results": {"notes": ["In the calculated order, spins are opposed in all of the Fe–Fe pairs at 3.34 Å and in all at 3.66 Å. The real crystal's pattern can be another.", "Spin–orbit coupling is added to the collinear state by second variation. In r²SCAN the spin moments within atomic spheres are Fe ±3.81, O1 ±0.05, O2 ±0.07 μB. This calculation leaves out the U, so its moments and gap differ from the ground state's. Without spin–orbit coupling, and on a rough k-mesh, the gap is about 1.9 eV.", "The easiest direction comes out as b. Spins along a cost 0.0201 meV per magnetic atom more, and along c, the hardest, 0.0420. The barrier between the first two is K = 0.073 MJ/m³. K is less than semilocal functionals usually miss by in an insulator, so which direction is easier isn't settled.", "In meV per magnetic atom, the energy along a less that along b is made of −0.059 from spin–orbit coupling in second variation and +0.079 from the dipolar fields between the atoms (without a sample's shape). Half the change in each element's spin–orbit energy is Fe −0.075, Al +0.000, O +0.014. That splits what two elements cause together equally between them, and would add up to the first part if second order were exact.", "Orbital moments are means over a site's atoms, projected on orthogonalised (Löwdin) atomic orbitals, in second variation, and positive where parallel to the atom's spin.", "The dipolar part is summed over the spin density of the run without spin–orbit coupling. It leaves out each atom's field on itself, taking an atom to be all the points that lie nearest to it. With touching spheres as the atoms, it would be +0.089 meV per magnetic atom, in place of +0.079.", "In its projected form, r²SCAN sees the spin density only along the direction that is being tested, so a tilt of the spins away from that direction has no exchange field. Symmetry lets the spins cant when they lie along some of these directions. The projected form leaves out the energy of that canting, which can exceed the whole anisotropy, and reverse its sign. Second variation in the multicollinear form, which includes canting but can also give an ion a false anisotropy, above all one of spin ½, would make the whole energy along a less that along b −0.117 meV per magnetic atom, in place of +0.020, and a the easiest direction.", "The finest k-mesh has 512 points, with a smearing of 0.05 eV. The directions are compared by their free energies at that smearing. The PAW data and the cutoff, of 594 eV, are the defaults of the DFT code.", "The remaining notes are on the crystal's structure and ground state.", "Another structure of this formula, one from the Materials Project in space group Pna2_1, lies 53 meV per atom below the crystal."]}, "run_times": {"this_property": ["r²SCAN single point (20 atoms, 64 k-points, spin-polarised): 14 s on 4 vCPUs (Intel Xeon).", "NumPy and SciPy, dipolar sum over the spin density: 8 s on 4 vCPUs (Intel Xeon).", "r²SCAN single point with force-theorem magnetic anisotropy, continued from the converged state, 3 runs (20 atoms, 64 k-points, spin-polarised): from 39 s to 2.5 min (512-point k-mesh for the non-self-consistent bands) on 4 vCPUs (Intel Xeon), summing to 5.2 min.", "Together these used 22 vCPU-minutes."]}}